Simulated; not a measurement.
{"formula": "KPrSiSe4", "space_group": "P2_1", "property": "phonon spectrum", "method": {"name": "harmonic phonons by finite displacements in r²SCAN+rVV10", "program": "Our DFT code for the forces and phonopy 4.13 for the interpolation, with our own scripts for the force constants and sums", "known_error": "In our tests of r²SCAN on insulators without moments, the highest optical frequency at Γ, without any longitudinal shift, was typically 1.3% from the measured one (91 crystals) and the entropy at 298 K 1.2% (62), with nine in ten within about 6 and 4%, but one soft polar mode was 30% too low."}, "notes": ["The force constants are from frozen waves at 8 distinct wavevectors, on a superlattice that is at least 13 Å across.", "The LO–TO splitting is from Born charges and ε∞ found by perturbation theory in our DFT code with r²SCAN.", "The optical frequencies at Γ are without the shift of the longitudinal modes.", "The sums over the modes are given whether or not the crystal survives to each temperature, and leave out anharmonicity and thermal expansion.", "The sums also lack the part of the 4f electrons that are held in the core.", "An instability between the calculated wavevectors could be missed, as could a weak one to a uniform strain.", "The Debye temperature is that of a Debye spectrum with the same mean frequency, and can lie far from the usual one, which rests on the sound waves.", "The dispersion's lines are in the reciprocal axes of the conventional cell, and run from Γ up to the wave that doubles the primitive cell. A point with * is interpolated, which is least sure for the lowest branches, and can make a real mode imaginary. At ζ = 0 the longitudinal modes have their shift for that direction.", "Wavevectors q are in the reciprocal axes of the conventional cell.", "Our tests of these vibrations against measurement had no crystal with a partly filled 4f shell in the core.", "The remaining notes are on the crystal's structure and ground state.", "Pr is calculated as trivalent, with its 4f electrons held in the core, so their moment and levels are left out. Its PAW file is pslibrary's, regenerated with an added f projector that was set by agreement with VASP.", "The gap in r²SCAN+rVV10 is usually too narrow, but the 4f levels that are left out, above all Pr's and Tb's, can really lie inside a wide gap, and make the real one narrower still."], "values": {"has_imaginary_modes": false, "highest_frequency_cm-1": 476, "optical_frequencies_at_gamma_cm-1": [57, 58, 61, 65, 68, 73, 74, 77, 86, 86, 96, 96, 100, 108, 111, 116, 116, 122, 125, 126, 129, 129, 134, 138, 145, 152, 156, 166, 170, 177, 186, 232, 233, 406, 407, 425, 431, 454, 455], "highest_longitudinal_frequency_at_gamma_cm-1": 474, "frequencies_at_zone_boundary_cm-1": {"q = (0, 0, 1/2)": [22, 25, 39, 52, 56, 59, 68, 72, 72, 79, 79, 82, 87, 90, 92, 100, 110, 113, 115, 120, 121, 124, 129, 129, 134, 137, 138, 144, 152, 158, 166, 173, 178, 190, 232, 233, 406, 407, 425, 435, 455, 458], "q = (1/2, 0, 1/2)": [31, 32, 40, 42, 55, 60, 68, 72, 75, 76, 83, 86, 88, 91, 94, 100, 104, 108, 114, 121, 121, 124, 124, 128, 134, 137, 142, 147, 163, 163, 167, 170, 182, 182, 232, 233, 405, 411, 423, 433, 454, 476], "q = (1/2, 0, 0)": [37, 42, 46, 49, 52, 61, 64, 68, 76, 78, 80, 81, 90, 93, 96, 99, 102, 103, 114, 117, 119, 120, 126, 127, 133, 138, 143, 152, 162, 164, 165, 172, 184, 185, 232, 233, 405, 411, 425, 433, 462, 467], "q = (0, 1/2, 0)": [38, 38, 42, 42, 56, 56, 62, 62, 74, 74, 90, 90, 95, 95, 100, 100, 111, 111, 121, 121, 124, 124, 137, 137, 138, 138, 146, 146, 159, 159, 165, 165, 173, 173, 229, 229, 412, 412, 429, 429, 450, 450], "q = (0, 1/2, 1/2)": [39, 39, 44, 44, 56, 56, 62, 62, 77, 77, 88, 88, 97, 97, 99, 99, 112, 112, 122, 122, 124, 124, 135, 135, 139, 139, 146, 146, 159, 159, 164, 164, 172, 172, 230, 230, 409, 409, 429, 429, 451, 451], "q = (1/2, 1/2, 0)": [39, 39, 49, 49, 59, 59, 66, 66, 76, 76, 82, 82, 91, 91, 101, 101, 112, 112, 115, 115, 125, 125, 138, 138, 143, 143, 149, 149, 160, 160, 166, 166, 172, 172, 229, 229, 412, 412, 427, 427, 456, 456], "q = (1/2, 1/2, 1/2)": [41, 41, 52, 52, 56, 56, 65, 65, 72, 72, 84, 84, 93, 93, 102, 102, 111, 111, 120, 120, 126, 126, 138, 138, 142, 142, 148, 148, 159, 159, 165, 165, 171, 171, 229, 229, 412, 412, 426, 426, 456, 456]}, "dispersion_cm-1": {"(ζ, 0, 0)": {"ζ = 0": [0, 0, 0, 57, 58, 61, 65, 68, 73, 74, 79, 86, 86, 96, 96, 100, 108, 111, 116, 120, 122, 126, 129, 129, 134, 138, 139, 148, 152, 161, 166, 177, 179, 194, 232, 234, 406, 407, 425, 435, 454, 467], "ζ = 1/4*": [22, 26, 38, 54, 56, 60, 65, 68, 71, 76, 81, 83, 86, 94, 99, 100, 105, 109, 113, 118, 122, 122, 126, 128, 135, 138, 143, 149, 157, 164, 164, 175, 180, 190, 232, 234, 405, 410, 425, 434, 458, 467], "ζ = 1/2": [37, 42, 46, 49, 52, 61, 64, 68, 76, 78, 80, 81, 90, 93, 96, 99, 102, 103, 114, 117, 119, 120, 126, 127, 133, 138, 143, 152, 162, 164, 165, 172, 184, 185, 232, 233, 405, 411, 425, 433, 462, 467]}, "(0, ζ, 0)": {"ζ = 0": [0, 0, 0, 57, 59, 64, 67, 68, 74, 76, 77, 86, 86, 96, 96, 100, 108, 111, 116, 117, 125, 125, 126, 129, 132, 134, 145, 148, 156, 160, 168, 170, 177, 186, 232, 233, 407, 417, 429, 431, 454, 455], "ζ = 1/4*": [18, 23, 36, 55, 58, 58, 64, 65, 70, 76, 84, 88, 89, 96, 98, 103, 110, 111, 119, 119, 124, 126, 129, 130, 135, 136, 145, 148, 158, 159, 168, 168, 174, 181, 231, 231, 409, 415, 429, 430, 452, 453], "ζ = 1/2": [38, 38, 42, 42, 56, 56, 62, 62, 74, 74, 90, 90, 95, 95, 100, 100, 111, 111, 121, 121, 124, 124, 137, 137, 138, 138, 146, 146, 159, 159, 165, 165, 173, 173, 229, 229, 412, 412, 429, 429, 450, 450]}, "(0, 0, ζ)": {"ζ = 0": [0, 0, 0, 57, 58, 61, 65, 68, 73, 74, 78, 86, 86, 96, 96, 100, 108, 112, 116, 117, 122, 125, 126, 129, 134, 138, 145, 149, 152, 157, 166, 171, 177, 190, 232, 233, 406, 408, 425, 435, 454, 460], "ζ = 1/4*": [14, 17, 27, 54, 59, 60, 66, 70, 72, 74, 80, 85, 87, 92, 95, 100, 109, 113, 115, 118, 122, 126, 127, 129, 134, 138, 144, 145, 152, 157, 166, 172, 177, 190, 232, 233, 406, 407, 425, 435, 455, 459], "ζ = 1/2": [22, 25, 39, 52, 56, 59, 68, 72, 72, 79, 79, 82, 87, 90, 92, 100, 110, 113, 115, 120, 121, 124, 129, 129, 134, 137, 138, 144, 152, 158, 166, 173, 178, 190, 232, 233, 406, 407, 425, 435, 455, 458]}}, "density_of_states": {"bin_width_cm-1": 25, "percent_of_modes": [1, 7, 13, 14, 15, 16, 11, 3, 0, 5, 0, 0, 0, 0, 0, 0, 6, 4, 5, 0]}, "mean_frequency_cm-1": 159, "mean_frequency_by_element_cm-1": {"K": 95, "Pr": 104, "Si": 375, "Se": 135}, "debye_temperature_of_the_mean_frequency_K": 306, "widest_gap_cm-1": 171, "branch_groups": [{"branches": 34, "range_cm-1": [0, 194], "kinetic_energy_percent": {"Se": 62, "K": 18, "Pr": 18}}, {"branches": 2, "range_cm-1": [229, 234], "kinetic_energy_percent": {"Se": 99}}, {"branches": 2, "range_cm-1": [405, 417], "kinetic_energy_percent": {"Si": 81, "Se": 18}}, {"branches": 2, "range_cm-1": [423, 439], "kinetic_energy_percent": {"Si": 83, "Se": 17}}, {"branches": 2, "range_cm-1": [450, 476], "kinetic_energy_percent": {"Si": 84, "Se": 15}}], "zero_point_energy_meV_per_atom": 29.7, "vibrational_free_energy_meV_per_atom": {"50 K": 29, "100 K": 23, "200 K": -1, "298 K": -36, "600 K": -185, "1000 K": -442}, "vibrational_entropy_J_per_K_mol_atoms": {"50 K": 6.2, "100 K": 15.8, "200 K": 29.4, "298 K": 38.4, "600 K": 55.2, "1000 K": 67.8}, "isochoric_heat_capacity_J_per_K_mol_atoms": {"50 K": 10.2, "100 K": 17.1, "200 K": 21.7, "298 K": 23.3, "600 K": 24.5, "1000 K": 24.8}, "isochoric_specific_heat_at_298_K_J_per_g_K": 0.311, "mean_on_site_force_constant_N_per_m": {"K": 23, "Pr": 111, "Si": 259, "Se": 116}, "rms_displacement_along_one_axis_at_298_K_Å": {"K": 0.172, "Pr": 0.115, "Si": 0.111, "Se": 0.126}, "rms_displacement_along_one_axis_at_0_K_Å": {"K": 0.071, "Pr": 0.039, "Si": 0.049, "Se": 0.047}, "rms_displacement_by_axis_at_298_K_Å": {"K": {"a": 0.182, "b": 0.191, "c": 0.134}, "Pr": {"a": 0.107, "b": 0.119, "c": 0.115}, "Si": {"a": 0.104, "b": 0.109, "c": 0.115}, "Se": {"a": 0.12, "b": 0.133, "c": 0.121}}}, "structure": {"cell": {"a": 6.778, "b": 6.969, "c": 8.874, "beta": 107.9}, "sites": [["K", "2a", 0.2337, 0, 0.4348], ["Pr", "2a", 0.2706, 0.009, 0.9478], ["Si", "2a", 0.2851, 0.4796, 0.1865], ["Se", "2a", 0.0895, 0.478, 0.3492], ["Se", "2a", 0.093, 0.4382, 0.9287], ["Se", "2a", 0.4751, 0.7402, 0.7631], ["Se", "2a", 0.4856, 0.7476, 0.2229]], "relaxed_in": "r²SCAN+rVV10", "starting_structure": "a calculated one from the Materials Project"}, "ground_state": {"method": "r²SCAN+rVV10", "program": "our DFT code", "energy_above_hull_meV_per_atom": 0, "magnetic_order_without_4f_moments": "none"}, "notes_on_the_results": {"notes": ["The zone's boundary is listed only where a wave doubles the cell. The softest mode there has 64% of its kinetic energy on Se and 29% on Pr, and moves the atoms mostly along b."]}, "run_times": {"this_property": ["Our DFT code, r²SCAN+rVV10 single point, 190 runs: from 15 s (14 atoms, 96 k-points) to 65 s (28 atoms, 48 k-points) on 16 vCPUs (AMD EPYC), summing to 2.1 h.", "Our DFT code, r²SCAN DFPT permittivity and Born charges with their ground state (14 atoms, 40 k-points, 192-point k-mesh for the field's response in a reduced basis): 6.3 min on 16 vCPUs (AMD EPYC).", "phonopy, phonon spectrum and thermal properties from given force constants (14 atoms): 3 s on 4 vCPUs (AMD EPYC).", "phonopy, phonon density of states from given force constants (14 atoms): 3 s on 4 vCPUs (AMD EPYC).", "phonopy, phonon dispersion from given force constants (14 atoms): 2 s on 4 vCPUs (AMD EPYC).", "Together these used 35 vCPU-hours."]}}